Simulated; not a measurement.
{"formula": "SrAuNpTe3", "space_group": "Cmcm", "property": "relaxed structure and formation energy", "method": {"name": "r²SCAN+rVV10", "program": "dft", "known_error": "On compounds of Pa to Cm in our tests, with or without rVV10, it missed over 50 measured formation enthalpies by 0.07 to 0.08 eV per atom and 147 volumes by 2.2% on average. Its competing phases and elements may have used any of our builds."}, "notes": ["A learned potential took the relaxation's first steps, and DFT finished it. No distortion of lower symmetry was looked for, except any that an order of spins or orbitals brings, so the crystal may be unstable against one.", "In our tests the cohesive energies of 22 transition metals missed by 0.4 eV per atom on average, and a compound carries its elements' errors in proportion.", "In our tests the cohesive energies of Th to Cm missed by up to 1 eV per atom.", "A label such as Te1 counts that element's sites, in the structure's order.", "Our list of phases has no other structure of this formula, so none was compared.", "A partly filled 5f shell has several states in r²SCAN, and a calculation can end in one that is up to 0.1 eV per atom above the lowest, with another gap and another ranking of the magnetic orders.", "The moments on neptunium are the spins alone, without the orbital moment, which opposes the spin and is usually as large or larger. The real moments on neptunium, and their order, may be quite different, or they may vanish.", "Neptunium has no stable isotope, so this crystal is radioactive.", "With moments on an open 5f shell, the gap in r²SCAN+rVV10 was typically one to two thirds of HSE06's in our tests, both without spin–orbit coupling, which may narrow them.", "r²SCAN+rVV10 can choose the wrong magnetic order, or give one to a crystal that really has none."], "caution": "Some of these results are doubtful; see the notes after them.", "structure": {"cell": {"a": 4.393, "b": 14.81, "c": 11.468}, "sites": [["Sr", "4c", 0, 0.2393, 0.25], ["Au", "4c", 0, 0.531, 0.25], ["Np", "4a", 0, 0, 0], ["Te", "4c", 0, 0.9109, 0.25], ["Te", "8f", 0, 0.3535, 0.561]], "relaxed_in": "r²SCAN+rVV10", "before_relaxation": {"source": "a calculated one from the Alexandria database", "space_group": "Cmcm", "cell": {"a": 4.415, "b": 14.88, "c": 11.451}, "sites": [["Sr", "4c", 0, 0.2362, 0.25], ["Au", "4c", 0, 0.531, 0.25], ["Np", "4a", 0, 0, 0], ["Te", "4c", 0, 0.9113, 0.25], ["Te", "8f", 0, 0.3554, 0.5574]]}}, "values": {"formation_energy_eV_per_atom": -1.256, "energy_above_hull_meV_per_atom": 33, "cohesive_energy_eV_per_atom": 4.29, "band_gap_eV": 0.85, "gap_is_direct": false, "least_direct_gap_eV": 0.89, "density_g_per_cm3": 8.05, "volume_Å3_per_atom": 31.09, "magnetic_order": "antiferromagnetic", "kind_of_order_is_decided_in_this_method": false, "net_moment_μB_per_formula_unit": 0.0, "dimensions_of_bonding": 3, "is_polar": false, "nearest_neighbours_Å": {"Au–Te": 2.76, "Np–Te": 3.16, "Sr–Te": 3.36}, "neighbours": {"Sr": "8 Te (2 at 3.36, 4 at 3.38 and 2 at 3.95 Å) and 2 Au at 3.79 Å", "Au": "4 Te (2 at 2.76 and 2 at 2.83 Å) and 4 Np at 3.64 Å [AuTe₄ tetrahedron, angles 102 to 113°]", "Np": "6 Te (2 at 3.16 and 4 at 3.17 Å) and 4 Au at 3.64 Å [NpTe₆ octahedron, angles 85 to 95°]", "Te1": "2 Au at 2.83 Å (102° apart), 2 Np at 3.16 Å and 2 Sr at 3.36 Å", "Te2": "1 Au at 2.76 Å, 2 Np at 3.17 Å and 3 Sr (2 at 3.38 and 1 at 3.95 Å)"}, "lowest_mixture_of_other_formulas": [{"formula": "NpTe2", "space_group": "P4/nmm", "share_of_atoms": 0.5, "formation_energy_eV_per_atom": -1.217, "structure_is_from": "the Materials Project"}, {"formula": "SrTe", "space_group": "Fm-3m", "share_of_atoms": 0.333, "formation_energy_eV_per_atom": -2.04, "structure_is_from": "the Materials Project"}, {"formula": "Au", "share_of_atoms": 0.167}], "energy_above_that_mixture_meV_per_atom": 33}, "notes_on_the_results": {"notes": ["The hull is built from a list of measured and predicted phases of these elements, in the same method. Most of those were relaxed by a learned potential and then loosely by DFT, which in a few left the potential's cell as it was. Where a further search of such a phase's structure and magnetic order ended lower and lowers the hull, that result counts.", "Through its 8 Te, Sr shares faces with 2 Sr, edges with 4 Sr, 3 Au and 6 Np, and corners with 4 Au and 4 Np. Through its 4 Te, Au shares edges with 3 Sr and 4 Np, and corners with 4 Sr and 2 Au (Au–Te–Au 102°). Through its 6 Te, Np shares edges with 6 Sr, 4 Au and 2 Np, and corners with 4 Sr and 2 Np (Np–Te–Np 131°).", "The formation energy is relative to fcc Sr (ferromagnetic in r²SCAN+rVV10, unlike the real metal; the moments lower that metal by about 8 meV per Sr atom), fcc Au, α-Np and trigonal Te.", "The magnetic order is undecided, since the lowest states are too close to rank with confidence.", "The gap depends on the order: in r²SCAN+rVV10 and on the same k-points, another state, with a net moment of 4.0 μB per formula unit, has a gap that is 0.32 eV narrower.", "Its gap is called direct or indirect in the zone of the magnetic cell, which is twice as large as the crystal's primitive cell and folds its bands. Spin–orbit coupling, which is left out, splits the 5f bands of neptunium, and may change the band gap markedly.", "Its bands and formation energy have no values with spin–orbit coupling, since the further runs for that didn't find the crystal's gap again, even without the coupling. In r²SCAN+rVV10 their gaps are 0.41 eV with it and 0.55 eV without it, on their own k-mesh."]}, "run_times": {"relaxation_and_ground_state": ["The learned potential PET-OMat, first guess at the structure, which DFT may not use (12 atoms): 15 s on 4 vCPUs (AMD EPYC).", "r²SCAN+rVV10 single point (12 atoms, 24 k-points, spin-polarised): 19 min on 4 vCPUs (Intel Xeon).", "r²SCAN+rVV10 single point, 16 runs (spin-polarised): from 50 s (12 atoms, 80 k-points, light settings) to 13 min (24 atoms, 80 k-points) on 16 vCPUs (Intel Xeon), summing to 63 min.", "r²SCAN+rVV10 relaxation, 2 runs (12 atoms, spin-polarised): 4.3 min (81 k-points, 6 steps) and 30 min (120 k-points, 5 steps) on 16 vCPUs (Intel Xeon).", "r²SCAN+rVV10 relaxation, with its SCF unconverged (12 atoms, 120 k-points, spin-polarised): 3.2 min on 16 vCPUs (Intel Xeon).", "r²SCAN+rVV10 single point with band energies, 3 runs (24 atoms, spin-polarised): from 8.6 min (80 k-points, bands at 11 k-points) to 16 min (20 k-points, bands at 15 k-points) on 16 vCPUs (Intel Xeon), summing to 38 min.", "r²SCAN+rVV10+SOC single point with band energies, with its SCF unconverged (24 atoms, 20 k-points, bands at 15 k-points): 62 min on 16 vCPUs (Intel Xeon).", "r²SCAN+rVV10+SOC single point with band energies (24 atoms, 20 k-points, bands at 15 k-points): 35 min on 32 vCPUs (Intel Xeon).", "Together these used 73 vCPU-hours."]}}